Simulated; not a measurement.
{"step": "O–H → H on another O, sought towards the channel's middle, in a cell of charge +1", "site": "one of the stack's own O atoms", "place": "1.7 Å into the amorphous HfO₂ from interface 2, amorphous In₂O₃ over amorphous HfO₂", "stack": "amorphous HfO₂ on amorphous In₂O₃", "series": ["a proton's hop in amorphous HfO₂, towards the channel's middle, in a stack of amorphous HfO₂ on amorphous In₂O₃, by its depth at interface 2, amorphous In₂O₃ over amorphous HfO₂"], "model": "The clean cell has 250 atoms and is 11.0 × 11.0 Å in the plane. It repeats 14 Å of amorphous In₂O₃ and 12 Å of amorphous HfO₂, with no vacuum. The periodic stack has 14 Å of amorphous In₂O₃ and 12 Å of amorphous HfO₂, with two abrupt interfaces and no hydrogen. Both glasses were melted and quenched together, with walls to keep their cations from mixing, on the learned potential NEP89, and then annealed on the learned potential PET-MAD, while a restraint kept the layers from polarising along the normal. This one was chosen from 8 that r²SCAN relaxed, by their energies, gaps, built-in fields and odd coordinations. r²SCAN aged it by keeping whichever of 420 local disturbances lowered it without ordering the glass further, and relaxed its atoms and its period at a fixed area. It is one model of many possible local structures.", "method": "Plane-wave PAW DFT in our DFT code, with waves that fade out about a cutoff of 510 eV and end at 561, the one k-point (¼, ¼, ¼) and 0.01 eV of Gaussian smearing. A model of springs sketched routes for this step, with its possible partners and the sides from which they meet. A learned potential followed those, and proposed 4 routes. The meta-GGA r²SCAN took a single point at each one's top, and relaxed the ends of each, with all atoms free in a fixed lattice. It ran a climbing-image nudged elastic band of five inner images on 1 of them. The screened hybrid HSE06 then relaxed that route's ends and band again. The values in the double range-separated hybrid HISS are single points on HSE06's structures. A charge's periodic images are removed by this study's own solution of Komsa and Pasquarello's model for layered dielectrics. A band edge is the bulk's in the same functional, lined up by the potential in its layer. Every functional's start, top and end were solved with a search for lower electronic states. This is one step at one site of one model, and another mechanism can be lower. The energies have no vibrations, tunnelling or temperature.", "known_errors": "Against 10 measured activation energies of H₂'s reaction with dangling bonds and of the H's loss, with zero-point terms, HSE06 was 0.35 eV off on average (16% of their size). That missed our marks, but beat predicting no change between like cases. The others' mean misses were: HISS 0.36 eV (17%), r²SCAN 0.39 eV (18%). At the Si and Ge of a channel, its barriers counted from H₂ in the gas were on average 0.33 eV too low (21%), and its energies to free an H atom 0.48 eV too high (18%). Some of the measured barriers count from H₂ dissolved in the oxide, which could move that first error by 0.1 eV (6%) either way. Those are all in Si, SiGe, SiC or SiO₂, and no other material's, passivant's or step's energy was checked. In 162 cases drawn at random, a wider search from another seed found a top over 0.1 eV lower in r²SCAN for 11, by up to 1.05 eV (65% of its barrier). In 124 cases, VASP's r²SCAN barrier on the same structures differed by 0.01 eV on average (0.9%).", "notes": ["In r²SCAN another route's end, with the products placed otherwise, lies 0.22 eV under this one's, so the barrier from there is that much higher."], "conventions": "The reaction energy is the end's less the start's. Each is this route's own local minimum, with the reactants or the products side by side, and their lowest form can lie well under it. Atoms keep their numbers in the clean stack, but for added ones and the site's own H, which follow those, and z runs across the layers. Each near atom is given in one periodic image, so a bond may cross the cell's edge. An IAO charge is an atom's charge in our DFT code's intrinsic atomic orbitals. This thin cell's gap is wider than the bulk's, so it can hold a carrier on atoms that it would leave in a thick layer.", "bonds_in_HSE06": {"broken": ["O81–H251"], "formed": ["O94–H251"]}, "barrier_eV": {"HSE06": 0.12, "HISS": 0.15, "r²SCAN": 0.12}, "reverse_barrier_eV": {"HSE06": 0.07, "HISS": 0.1, "r²SCAN": 0.04}, "reaction_energy_eV": {"HSE06": 0.05, "HISS": 0.06, "r²SCAN": 0.08}, "agreement_of_the_functionals": {"spread_of_the_barrier": "0.03 eV, or 25% of HSE06's barrier", "all_give_the_reaction_energy_one_sign": true}, "paths": {"HSE06": {"distance_along_it_angstrom": [0.0, 0.18, 0.34, 0.52, 0.65, 0.77, 0.91], "uncorrected_energy_eV": [0.0, 0.01, 0.05, 0.12, 0.08, 0.06, 0.05], "lengths_angstrom": {"O81–H251": [1.0, 1.01, 1.05, 1.22, 1.38, 1.48, 1.54], "O94–H251": [1.6, 1.55, 1.41, 1.19, 1.08, 1.04, 1.02]}}, "r²SCAN": {"distance_along_it_angstrom": [0.0, 0.14, 0.33, 0.48, 0.65, 0.77, 1.0], "uncorrected_energy_eV": [0.0, 0.0, 0.02, 0.06, 0.12, 0.1, 0.08], "lengths_angstrom": {"O81–H251": [1.0, 1.0, 1.02, 1.08, 1.24, 1.37, 1.52], "O94–H251": [1.65, 1.61, 1.54, 1.39, 1.19, 1.09, 1.03]}}}, "hydrogen's_vibrations_in_r²SCAN": {"moving_atoms_with_all_others_held": ["H251"], "harmonic_modes_per_cm": {"start": [869, 1196, 2863], "top": ["513i", 1212, 1514], "end": [957, 1375, 2371]}, "zero_point_energy_to_add_eV": {"barrier": {"H": -0.136, "D": -0.097}, "reverse_barrier": {"H": -0.123, "D": -0.087}, "reaction_energy": {"H": -0.014, "D": -0.01}}}, "electrons_in_HSE06": {"gap of amorphous In₂O₃, eV": 2.04, "start": {"iao_charges": {"H251": 0.36, "O81": -0.73, "O94": -0.84}}, "top": {"iao_charges": {"H251": 0.35, "O81": -0.76, "O94": -0.8}}, "end": {"iao_charges": {"H251": 0.36, "O81": -0.78, "O94": -0.77}}}, "ends_in_HSE06": {"start": [{"atom": "H251", "bonds_angstrom": {"O81": 1.0}}, {"atom": "O81", "bonds_angstrom": {"H251": 1.0, "Hf160": 2.113, "Hf170": 2.23, "Hf148": 2.35}, "bond_angles_degrees": [94.1, 101.7, 102.3, 102.7, 114.7, 133.6]}, {"atom": "O94", "bonds_angstrom": {"In36": 2.098, "In40": 2.134, "In42": 2.25}, "bond_angles_degrees": [91.4, 105.3, 160.1]}], "end": [{"atom": "H251", "bonds_angstrom": {"O94": 1.017}}, {"atom": "O81", "bonds_angstrom": {"Hf160": 2.039, "Hf170": 2.136, "Hf148": 2.273}, "bond_angles_degrees": [96.1, 104.1, 104.2]}, {"atom": "O94", "bonds_angstrom": {"H251": 1.017, "In36": 2.144, "In40": 2.177, "In42": 2.368}, "bond_angles_degrees": [77.6, 90.3, 91.9, 106.8, 120.3, 162.8]}]}, "near_atoms_in_HSE06_angstrom": {"start": {"H251": [0.07, 0.15, -0.17], "O94": [0.04, -0.6, 1.25], "O81": [0.13, 0.69, -1.01], "In42": [-0.84, 1.43, 1.63], "O199": [0.69, -1.63, -1.76], "In40": [1.2, -2.15, 0.34], "O179": [2.58, -0.48, 0.0], "Hf160": [-1.06, -0.03, -2.6], "O189": [1.32, 2.11, 1.29], "Hf148": [2.14, -0.08, -1.95], "In36": [-1.7, -1.55, 1.94], "O248": [-2.65, 0.22, 1.37], "O196": [-2.54, -0.82, -1.45], "O234": [-1.21, 2.77, 0.1], "Hf170": [0.19, 2.88, -1.44], "O227": [2.14, 1.97, -1.48], "O246": [-1.62, 1.97, -2.37], "O214": [0.84, 0.3, -3.52], "O209": [-1.26, 0.63, 3.64], "O63": [1.39, -2.93, 2.32], "O176": [-1.36, -3.55, 1.24], "In9": [1.94, -1.32, 3.53]}, "top, those over 0.1 Å from the start": {"H251": [0.0, 0.0, 0.0], "O94": [-0.03, -0.58, 1.04]}, "end, those over 0.1 Å from the start": {"H251": [-0.04, -0.16, 0.18], "O94": [0.0, -0.62, 1.08], "O227": [2.2, 1.98, -1.38], "O246": [-1.73, 2.0, -2.32]}}, "run_times": ["r²SCAN relaxation in our DFT code (250 atoms): 114 s on 16 vCPUs (AMD EPYC).", "r²SCAN single point with a search for lower states in our DFT code, 4 runs (250 to 251 atoms): 163 to 313 s each on 32 vCPUs (AMD EPYC, Intel Xeon).", "sketches of the reaction's routes from a model of springs: 5 s on 2 vCPUs (AMD EPYC).", "searches for saddles and their ends with a learned potential, and not DFT (251 atoms): 21 s on one shared H100.", "r²SCAN single point in our DFT code, 4 runs (251 atoms): 78 to 110 s each on 16 vCPUs (AMD EPYC).", "r²SCAN relaxation of a reaction's end in our DFT code, 8 runs (251 atoms): 239 to 347 s each on 16 vCPUs (AMD EPYC).", "r²SCAN elastic band in our DFT code (251 atoms): 609 s on 32 vCPUs (AMD EPYC).", "HSE06 relaxation in our DFT code (250 atoms): 29 s on one H200.", "HSE06 single point with a search for lower states in our DFT code, 4 runs (250 to 251 atoms): 55 to 67 s each on one H200.", "HSE06 relaxation of a reaction's end in our DFT code, 2 runs (251 atoms): 22 to 29 s each on one H200.", "HSE06 elastic band in our DFT code (251 atoms): 104 s on one H200.", "HISS single point with a search for lower states in our DFT code, 4 runs (250 to 251 atoms): 83 to 103 s each on one H200.", "r²SCAN displacements of hydrogen in our DFT code, 3 runs (251 atoms): 350 to 393 s each on 16 vCPUs (AMD EPYC)."]}